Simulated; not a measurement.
{"formula": "SrCaAu2P2", "space_group": "P-3m1", "property": "band gap", "method": {"name": "HSE06, without phonons or spin–orbit coupling, but for the values that name the coupling", "program": "dft", "known_error": "In our tests HSE06 closed several narrow gaps, of up to 0.3 eV, and an optical one of 0.75 eV. A zero can also be false where the real crystal has a lower symmetry."}, "values": {"band_gap_eV": 0.0, "band_gap_with_spin_orbit_eV": 0.0}, "structure": {"cell": {"a": 4.303, "c": 8.201}, "sites": [["Sr", "1a", 0, 0, 0], ["Ca", "1b", 0, 0, 0.5], ["Au", "2d", "1/3", "2/3", 0.265], ["P", "2d", "1/3", "2/3", 0.7414]], "relaxed_in": "r²SCAN", "starting_structure": "a calculated one from the Open Quantum Materials Database"}, "ground_state": {"method": "r²SCAN", "program": "dft", "energy_above_hull_meV_per_atom": 0, "band_gap_eV": 0.0, "band_gap_with_spin_orbit_eV": 0.0, "magnetic_order": "none"}, "notes_on_the_results": {"notes": ["The valence and conduction bands overlap, by at least 0.10 eV.", "When HSE06 is made self-consistent with spin–orbit coupling, any gap is still under 0.05 eV."]}, "run_times": {"this_property": ["HSE06 single point with band energies (6 atoms, 196 k-points, bands at 6 k-points): 29 s on 16 vCPUs (AMD EPYC).", "HSE06+SOC single point with band energies (6 atoms, 196 k-points, bands at 1 k-point): 4.0 min on 16 vCPUs (Intel Xeon).", "Together these used 72 vCPU-minutes."]}}